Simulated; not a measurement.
{"formula": "LaCo2SnSb", "space_group": "P4/nmm", "property": "orbital make-up of the electronic states", "method": {"name": "r²SCAN, with Löwdin's projections of the states", "program": "our DFT code", "known_error": "In our tests on 61 crystals, our DFT code and VASP agreed within 0.05 eV on a centre and 1 point on a share nine times in ten, but another choice of orbitals often changes a share by 10 to 60% of itself, and typically moves a centre by 0.1 eV, or by 0.3 for an early metal's d and 0.7 for a metal's p."}, "notes": ["Our DFT code projects the states on free atoms' orbitals, made orthogonal by Löwdin's method, and our own script averages over energy, so counts and shares are approximate.", "A shell's centre is the mean energy of the middle 80% of its filled states, over all its element's atoms, and its marks are the means around their 10% and 90% points. Its count includes its share of the bonds, so a formally empty shell has one too.", "Energies are from the Fermi level, and states are counted down to −12 eV, or −17 for La 5d, Sn 5s, Sn 5p, Sb 5s and Sb 5p. A shell may have gaps between its marks, so its centre is a mean and needn't be a level. Weight in a distant band can pull a mark far out, and the centre too.", "Densities of states are of both spins, and are converged to about 5%, except beside narrow peaks and in dips. Those at the Fermi level are averaged over about 0.1 eV, so beside a steep edge they take in its tail.", "The rest of the states lies in shells that aren't named, such as most elements' outer s, or in no orbital, as between the atoms. Most metals' empty p shells aren't projected on, so their neighbours' counts and shares take in part of that weight.", "The d shell of La is wide enough to take in part of the neighbours' states, so its weight in the filled states and at the Fermi level can be too high.", "The f shell of La is empty in the free atom, so its count is mixed in from other states, and its weight in the filled states and at the Fermi level depends much on the projection.", "These states are calculated without spin–orbit coupling, which would split Sb 5p and Sn 5p.", "The remaining notes are on the crystal's structure and ground state.", "r²SCAN puts the magnetic metals Cr, Fe and Co too low in energy beside many of their compounds, so one that has been made can seem unstable, most of all where that element is among its competing phases. r²SCAN puts grey tin, the reference for Sn, about 0.1 eV per atom too far below white tin, the metal (against the real difference in Mehl et al., arXiv:2010.07168). So a metal's formation energy can be about 0.1 eV too high for each Sn atom, as our fit to measured intermetallics also finds, with a wide scatter. That changes its energy above the hull only where elemental Sn is a competing phase.", "r²SCAN can give a metal moments that are too large, or that the real one lacks, and can choose the wrong order."], "caution": "The crystal's structure or ground state is in some doubt; see the notes after the results.", "structure": {"origin_choice": 2, "cell": {"a": 4.43, "c": 10.188}, "sites": [["La", "2c", 0.25, 0.25, 0.2406], ["Co", "2a", 0.75, 0.25, 0], ["Co", "2c", 0.25, 0.25, 0.6285], ["Sn", "2b", 0.75, 0.25, 0.5], ["Sb", "2c", 0.25, 0.25, 0.8728]], "relaxed_in": "r²SCAN", "starting_structure": "a calculated one from the Open Quantum Materials Database"}, "values": {"filled_shells": {"La 5d": {"electrons_per_atom": 2.3, "centre_eV": -2.49, "lower_mark_eV": null, "upper_mark_eV": -0.4}, "La 4f": {"electrons_per_atom": 0.2, "centre_eV": -1.44, "lower_mark_eV": -4.4, "upper_mark_eV": -0.2}, "Co 3d": {"electrons_per_atom": 8.0, "centre_eV": -1.37, "lower_mark_eV": -3.1, "upper_mark_eV": -0.4}, "Sn 5s": {"electrons_per_atom": 1.4, "centre_eV": -7.69, "lower_mark_eV": -9.9, "upper_mark_eV": -3.5}, "Sn 5p": {"electrons_per_atom": 2.8, "centre_eV": -3.14, "lower_mark_eV": null, "upper_mark_eV": -0.9}, "Sb 5s": {"electrons_per_atom": 1.5, "centre_eV": -10.04, "lower_mark_eV": -10.7, "upper_mark_eV": -7.4}, "Sb 5p": {"electrons_per_atom": 3.6, "centre_eV": -3.61, "lower_mark_eV": -5.1, "upper_mark_eV": -1.7}}, "states_at_the_fermi_level_per_eV_per_atom": 0.74, "mean_states_per_eV_per_atom_in_ranges_from_the_fermi_level": {"−1.5 to 0 eV": 1.68, "−0.3 to 0 eV": 0.95, "0 to 0.3 eV": 0.67, "0 to 1.5 eV": 0.5}, "shares_at_the_fermi_level_percent": {"Co 3d": 59, "La 5d": 16, "Sn 5p": 9, "Sb 5p": 7, "La 4f": 3, "Sn 5s": 1, "Sb 5s": 1, "the rest": 6}, "states_at_the_fermi_level_per_eV_per_atom_of_its_element": {"La 5d": 0.58, "La 4f": 0.099, "Co 3d": 1.09, "Sn 5s": 0.029, "Sn 5p": 0.34, "Sb 5s": 0.028, "Sb 5p": 0.25}}, "ground_state": {"method": "r²SCAN", "program": "our DFT code", "energy_above_hull_meV_per_atom": 197, "magnetic_order": "antiferromagnetic", "kind_of_order_is_decided_in_this_method": false}, "notes_on_the_results": {"notes": ["Part of La 5d lies far down, among the s bands, which pull its lower mark down to −7.6 eV, so that isn't given as a value.", "Part of Sn 5p lies far down, among the s bands, which pull its lower mark down to −7.1 eV, so that isn't given as a value.", "Within 1.5 eV of the Fermi level the density of states, per eV and atom and averaged over about 0.1 eV, is highest (2.58) at −1.05 eV. It stays above half of that from −1.38 to −0.43 eV. Within 1.5 eV of the Fermi level it is lowest (0.30) at +1.05 eV.", "The remaining notes are on the crystal's structure and ground state.", "The magnetic order is undecided, since the lowest states are too close to rank with confidence."]}, "run_times": {"this_property": ["Our DFT code, r²SCAN single point with density of states, 2 runs (20 atoms, 900-point k-mesh for the density of states, spin-polarised): 72 s (192 k-points) and 2.0 min (432 k-points) on 16 vCPUs (AMD EPYC)."]}}